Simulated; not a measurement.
{"step": "Ga–O + H₂ → Ga–H + H–O", "site": "one of the stack's own Ga–O bonds", "place": "2.2 Å into the amorphous InGa₃Zn₂O₈ from interface 1, amorphous InGa₃Zn₂O₈ under amorphous HfO₂", "stack": "amorphous HfO₂ on amorphous InGa₃Zn₂O₈", "series": ["the reactions of one bond (at Ga21–O227, one of the stack's own Ga–O bonds) in a stack of amorphous HfO₂ on amorphous InGa₃Zn₂O₈, by the reagent", "the step X–Y + H₂ → X–H + H–Y (X and Y are the bond's own atoms), at the bonds of one interface in a stack of amorphous HfO₂ on amorphous InGa₃Zn₂O₈, at interface 1, amorphous InGa₃Zn₂O₈ under amorphous HfO₂"], "model": "The clean cell has 260 atoms and is 11.0 × 11.0 Å in the plane. It repeats 14 Å of amorphous InGa₃Zn₂O₈ and 12 Å of amorphous HfO₂, with no vacuum. The periodic stack has 14 Å of amorphous InGa₃Zn₂O₈ and 12 Å of amorphous HfO₂, with two abrupt interfaces and no hydrogen. Both glasses were melted and quenched together, with walls to keep their cations from mixing, on the learned potential NEP89, and then annealed on the learned potential PET-MAD, while a restraint kept the layers from polarising along the normal. This one was chosen from 8 that r²SCAN relaxed, by their energies, gaps, built-in fields and odd coordinations. It was quenched as InGaZnO₄, and Ga then replaced half of the In, evenly in depth and on the sites with fewer neighbours. r²SCAN aged it by keeping whichever of 601 local disturbances lowered it, and relaxed its atoms and its period at a fixed area. The glass rearranged on that replacement, with atoms moving by up to 2.3 Å, so a site may have other neighbours than in the InGaZnO₄ stack. It is one model of many possible local structures.", "method": "Plane-wave PAW DFT in our DFT code, with waves that fade out about a cutoff of 510 eV and end at 561, the one k-point (¼, ¼, ¼) and 0.01 eV of Gaussian smearing. A model of springs sketched routes for this step, with its possible partners and the sides from which they meet. PET-MAD and another learned potential followed those, and proposed 2 routes. The meta-GGA r²SCAN took a single point at each one's top, and relaxed the ends of each, with all atoms free in a fixed lattice. It ran a climbing-image nudged elastic band of five inner images on 2 of them, and the one with about the lowest top is given, with a preference for the named bonds and for low ends. The screened hybrid HSE06 then relaxed that route's ends and band again. The values in the double range-separated hybrid HISS are single points on HSE06's structures. The values in r²SCAN+rVV10 and the GGA RPBE are single points on r²SCAN's structures. The periodic images of each stage's fitted dipole are removed by this study's own model of layered dielectrics. Every functional's start, top and end were solved with a search for lower electronic states. This is one step at one site of one model, and another mechanism can be lower. The energies have no vibrations, tunnelling or temperature.", "known_errors": "Against 10 measured activation energies of H₂'s reaction with dangling bonds and of the H's loss, with zero-point terms, HSE06 was 0.35 eV off on average (16% of their size). That missed our marks, but beat predicting no change between like cases. The others' mean misses were: HISS 0.36 eV (17%), r²SCAN 0.39 eV (18%). At the Si and Ge of a channel, its barriers counted from H₂ in the gas were on average 0.33 eV too low (21%), and its energies to free an H atom 0.48 eV too high (18%). Some of the measured barriers count from H₂ dissolved in the oxide, which could move that first error by 0.1 eV (6%) either way. Those are all in Si, SiGe, SiC or SiO₂, and no other material's, passivant's or step's energy was checked. In 162 cases drawn at random, a wider search from another seed found a top over 0.1 eV lower in r²SCAN for 11, by up to 1.05 eV (65% of its barrier). In 124 cases, VASP's r²SCAN barrier on the same structures differed by 0.01 eV on average (0.9%).", "notes": ["In HSE06 and r²SCAN no part of the molecule ends on the bond's own Ga21."], "conventions": "The reaction energy is the end's less the start's. Each is this route's own local minimum, with the reactants or the products side by side, and their lowest form can lie well under it. Atoms keep their numbers in the clean stack, but for added ones and the site's own H, which follow those, and z runs across the layers. Each near atom is given in one periodic image, so a bond may cross the cell's edge. An IAO charge is an atom's charge in our DFT code's intrinsic atomic orbitals.", "bonds_in_HSE06": {"broken": ["Ga21–O227", "Zn59–O121", "H261–H262"], "formed": ["Ga12–H261", "Ga20–H261", "O227–H262"]}, "barrier_eV": {"HSE06": 1.32, "HISS": 1.39, "r²SCAN": 1.38, "r²SCAN+rVV10": 1.38, "RPBE": 1.41}, "reverse_barrier_eV": {"HSE06": 1.5, "HISS": 1.59, "r²SCAN": 1.4, "r²SCAN+rVV10": 1.39, "RPBE": 1.33}, "reaction_energy_eV": {"HSE06": -0.18, "HISS": -0.2, "r²SCAN": -0.03, "r²SCAN+rVV10": -0.01, "RPBE": 0.08}, "eV over the neutral site alone and H₂ in the gas": {"start": {"HSE06": 0.43, "HISS": 0.34, "r²SCAN": 0.35, "r²SCAN+rVV10": 0.23, "RPBE": 0.86}, "top": {"HSE06": 1.75, "HISS": 1.73, "r²SCAN": 1.72, "r²SCAN+rVV10": 1.61, "RPBE": 2.27}, "end": {"HSE06": 0.25, "HISS": 0.14, "r²SCAN": 0.32, "r²SCAN+rVV10": 0.22, "RPBE": 0.95}}, "agreement_of_the_functionals": {"spread_of_the_barrier": "0.09 eV, or 7% of HSE06's barrier", "all_give_the_reaction_energy_one_sign": false}, "paths": {"HSE06": {"distance_along_it_angstrom": [0.0, 1.75, 4.56, 6.15, 8.94, 11.42, 12.79], "uncorrected_energy_eV": [0.0, 0.46, 0.26, 0.58, 0.57, 1.32, -0.18], "lengths_angstrom": {"Ga12–H261": [3.29, 3.13, 3.45, 2.77, 2.49, 2.18, 1.72], "Ga20–H261": [5.43, 4.89, 5.0, 3.89, 2.5, 2.15, 1.77], "Ga21–O227": [2.03, 3.03, 3.97, 4.19, 3.87, 3.18, 3.09], "Ga21–H261": [3.81, 3.39, 3.88, 3.27, 2.69, 2.23, 2.58], "Zn59–O121": [2.21, 2.56, 2.8, 2.86, 2.9, 2.66, 2.56], "O227–H262": [2.09, 2.71, 2.91, 2.4, 2.3, 1.25, 1.0], "H261–H262": [0.75, 0.76, 0.74, 0.74, 0.75, 0.98, 2.36]}}, "r²SCAN": {"distance_along_it_angstrom": [0.0, 1.64, 4.17, 6.64, 9.12, 11.26, 12.73], "uncorrected_energy_eV": [0.0, 0.49, 0.33, 0.77, 0.77, 1.38, -0.02], "lengths_angstrom": {"Ga12–H261": [3.27, 3.1, 3.53, 2.66, 2.44, 2.37, 1.71], "Ga20–H261": [5.42, 4.9, 4.97, 3.55, 2.5, 2.23, 1.77], "Ga21–O227": [2.02, 2.84, 3.87, 4.22, 3.74, 3.1, 3.1], "Ga21–H261": [3.8, 3.4, 3.58, 3.03, 2.66, 1.97, 2.56], "Zn59–O121": [2.2, 2.47, 2.77, 2.84, 2.8, 2.52, 2.51], "O227–H262": [2.09, 2.75, 2.99, 2.15, 2.3, 1.27, 1.01], "H261–H262": [0.75, 0.75, 0.75, 0.74, 0.75, 0.96, 2.37]}}}, "hydrogen's_vibrations_in_r²SCAN": {"moving_atoms_with_all_others_held": ["H261", "H262"], "harmonic_modes_per_cm": {"start": [301, 442, 464, 638, 665, 4278], "top": ["755i", 760, 843, 1258, 1516, 1803], "end": [928, 1034, 1195, 1292, 1501, 2742], "H₂ in the gas": [4437]}, "zero_point_energy_to_add_eV": {"barrier": {"H": -0.038, "D": -0.027}, "top_over_H₂_in_the_gas": {"H": 0.11, "D": 0.08}, "reverse_barrier": {"H": -0.156, "D": -0.11}, "reaction_energy": {"H": 0.118, "D": 0.084}}}, "rates": {"about": "Estimates as (kT/h) exp(−barrier/kT), with any zero-point term above, and with no entropy or tunnelling. They are for atoms that already lie as at that end, so the supply of a reactant isn't in them. A barrier under 0.15 eV has none, nor has a path with no top between its ends, or an end that is held or that lies over a dip. The isotope ratio is from the harmonic partition functions of the modes above. An error of 0.1 eV is a factor of 18 at 125 °C, and of 6 at 400 °C.", "forward at 125 °C": {"log10_per_second": {"HSE06": -3.3, "HISS": -4.2, "r²SCAN": -4.1, "r²SCAN+rVV10": -4.1, "RPBE": -4.4}, "spread_in_decades": 1.1, "rate_over_that_with_D_for_every_moving_H": 2.4}, "forward at 400 °C": {"log10_per_second": {"HSE06": 3.5, "HISS": 3.0, "r²SCAN": 3.1, "r²SCAN+rVV10": 3.1, "RPBE": 2.9}, "spread_in_decades": 0.6, "rate_over_that_with_D_for_every_moving_H": 2.1}, "reverse at 125 °C": {"log10_per_second": {"HSE06": -4.1, "HISS": -5.2, "r²SCAN": -2.8, "r²SCAN+rVV10": -2.7, "RPBE": -1.9}, "spread_in_decades": 3.3, "rate_over_that_with_D_for_every_moving_H": 3.7}, "reverse at 400 °C": {"log10_per_second": {"HSE06": 3.1, "HISS": 2.4, "r²SCAN": 3.8, "r²SCAN+rVV10": 3.9, "RPBE": 4.4}, "spread_in_decades": 2.0, "rate_over_that_with_D_for_every_moving_H": 2.2}}, "electrons_in_HSE06": {"gap of amorphous InGa₃Zn₂O₈, eV": 2.86, "start": {"iao_charges": {"H261": -0.01, "H262": 0.01, "Ga21": 1.03, "O227": -0.81}}, "top": {"iao_charges": {"H261": -0.2, "H262": 0.25, "Ga21": 1.01, "O227": -0.86}, "localised orbitals over the valence edge of amorphous InGa₃Zn₂O₈": [{"eV": 0.65, "spin": "both", "filling": 1.0, "largest_shares": {"H261": 0.26, "O227": 0.18, "O237": 0.09, "O85": 0.06}}]}, "end": {"iao_charges": {"H261": -0.2, "H262": 0.37, "Ga21": 1.03, "O227": -0.8}, "localised orbitals over the valence edge of amorphous InGa₃Zn₂O₈": [{"eV": 0.49, "spin": "both", "filling": 1.0, "largest_shares": {"H261": 0.29, "O237": 0.09, "O112": 0.07, "O197": 0.06}}]}}, "ends_in_HSE06": {"start": [{"atom": "H261", "bonds_angstrom": {"H262": 0.75}}, {"atom": "H262", "bonds_angstrom": {"H261": 0.75}}, {"atom": "Ga21", "bonds_angstrom": {"O85": 1.805, "O197": 1.906, "O251": 1.933, "O213": 1.963, "O227": 2.031}}, {"atom": "O227", "bonds_angstrom": {"Ga12": 1.797, "Ga21": 2.031, "In26": 2.085}, "bond_angles_degrees": [97.9, 119.6, 134.9]}], "end": [{"atom": "H261", "bonds_angstrom": {"Ga12": 1.715, "Ga20": 1.769}, "bond_angles_degrees": [109.7]}, {"atom": "H262", "bonds_angstrom": {"O227": 1.004}}, {"atom": "Ga21", "bonds_angstrom": {"O85": 1.808, "O213": 1.835, "O197": 1.854, "O251": 1.893}, "bond_angles_degrees": [85.4, 103.6, 103.7, 105.2, 110.5, 140.2]}, {"atom": "O227", "bonds_angstrom": {"H262": 1.004, "Ga12": 1.925, "In26": 2.149}, "bond_angles_degrees": [103.8, 111.0, 121.8]}]}, "near_atoms_in_HSE06_angstrom": {"start": {"H262": [-0.7, -0.83, 1.45], "H261": [-0.64, -1.36, 1.98], "O227": [-0.54, -0.04, -0.48], "Ga12": [0.86, -1.07, -0.94], "O85": [-1.1, 1.41, 1.73], "Ga21": [-0.76, 1.92, 0.03], "In26": [-2.37, -0.3, -1.44], "O197": [0.24, 2.41, -1.51], "O112": [1.5, -0.05, -2.4], "O212": [2.25, -1.64, 0.11], "O237": [1.91, 0.45, 1.82], "Zn57": [0.23, 0.58, 2.87], "Ga20": [2.02, 1.75, -1.6], "O251": [-2.29, 1.9, -1.15], "Zn51": [-1.44, -3.48, -0.03], "O196": [0.14, -2.76, -1.17], "Zn41": [-3.0, 1.13, 1.57], "O82": [2.39, 2.64, 0.23], "O191": [-3.53, -0.31, 0.29], "O211": [-1.31, 0.71, -3.39], "O113": [1.12, -2.86, 2.27], "Ga15": [3.44, 1.08, 0.88], "O218": [3.63, 0.88, -1.01], "Ga29": [-1.26, 2.48, -2.79], "O257": [-2.52, -2.95, 1.4], "O213": [-1.04, 3.79, 0.56], "O193": [1.39, -1.06, 4.03], "O117": [-1.4, -2.01, 4.02], "Hf178": [0.44, -2.92, 4.23], "O121": [-2.93, 3.46, -3.04], "Zn59": [-3.22, -5.43, -2.44]}, "top, those over 0.1 Å from the start": {"H262": [0.0, 0.0, 0.0], "H261": [0.79, 0.58, -0.04], "O227": [-0.69, -0.97, -0.38], "Ga12": [1.01, -1.32, -1.09], "O85": [-1.02, 1.23, 1.58], "Ga21": [-0.76, 2.18, 0.08], "O237": [2.04, 0.48, 1.98], "Ga20": [1.95, 1.63, -1.52], "O251": [-2.22, 1.8, -1.09], "Zn51": [-1.17, -3.13, 0.07], "O196": [0.51, -3.05, -1.4], "O211": [-1.3, 0.6, -3.35], "O113": [1.04, -2.73, 2.24], "O257": [-2.43, -2.86, 1.45], "O213": [-1.08, 3.93, 0.58], "O117": [-1.36, -1.88, 4.05], "O121": [-2.96, 3.23, -2.97], "Zn59": [-3.3, -5.2, -2.37]}, "end, those over 0.1 Å from the start": {"H262": [-0.88, -0.26, 0.54], "H261": [1.19, 0.54, -0.26], "O227": [-0.83, -0.9, -0.23], "Ga12": [0.97, -1.04, -0.9], "O85": [-0.96, 1.03, 1.44], "Ga21": [-0.78, 2.18, 0.05], "In26": [-2.47, -0.3, -1.49], "O112": [1.49, -0.18, -2.53], "O212": [2.37, -1.69, 0.14], "O237": [2.05, 0.47, 1.96], "Zn57": [0.36, 0.61, 2.91], "Ga20": [1.94, 1.57, -1.48], "O251": [-2.25, 1.82, -1.08], "Zn51": [-1.21, -3.17, 0.03], "O196": [0.4, -2.83, -1.29], "O191": [-3.63, -0.3, 0.25], "O211": [-1.36, 0.61, -3.32], "O113": [1.05, -2.72, 2.24], "O257": [-2.43, -2.85, 1.43], "O213": [-1.07, 3.91, 0.6], "O117": [-1.35, -1.87, 4.04], "O121": [-2.95, 3.3, -2.96], "Zn59": [-3.27, -5.22, -2.38]}}, "other_routes_in_r²SCAN": ["Its top lies 0.00 eV over the given one's, and in it O237–H261 also breaks and H261–H262 doesn't change as named."], "run_times": ["r²SCAN relaxation in our DFT code (260 atoms): 227 s on 16 vCPUs (AMD EPYC).", "r²SCAN single point with a search for lower states in our DFT code, 4 runs (260 to 262 atoms): 198 to 237 s each on 32 vCPUs (AMD EPYC).", "sketches of the reaction's routes from a model of springs: 4 s on 2 vCPUs (AMD EPYC).", "searches for saddles and their ends with a learned potential, and not DFT (262 atoms): 34 s on one shared H100.", "r²SCAN single point in our DFT code, 2 runs (262 atoms): 96 to 101 s each on 16 vCPUs (AMD EPYC).", "r²SCAN relaxation of a reaction's end in our DFT code, 4 runs (262 atoms): 203 to 414 s each on 16 vCPUs (AMD EPYC, Intel Xeon).", "search of the reaction's routes with the learned potential PET-MAD (262 atoms): 835 s on 16 vCPUs (AMD EPYC).", "r²SCAN elastic band in our DFT code, 2 runs (262 atoms): 1,349 to 1,828 s each on 32 vCPUs (AMD EPYC).", "HSE06 relaxation in our DFT code (260 atoms): 405 s on 32 vCPUs (AMD EPYC).", "HSE06 single point with a search for lower states in our DFT code (260 atoms): 1,134 s on 32 vCPUs (AMD EPYC).", "HSE06 relaxation of a reaction's end in our DFT code (262 atoms): 26 s on one H100.", "HSE06 relaxation of a reaction's end in our DFT code (262 atoms): 22 s on one H200.", "HSE06 elastic band in our DFT code (262 atoms): 222 s on one H100.", "HSE06 single point with a search for lower states in our DFT code, 2 runs (262 atoms): 60 to 65 s each on one H200.", "HSE06 single point with a search for lower states in our DFT code (262 atoms): 63 s on one H100.", "HISS single point with a search for lower states in our DFT code (262 atoms): 82 s on one H100.", "HISS single point with a search for lower states in our DFT code (260 atoms): 1,857 s on 32 vCPUs (Intel Xeon).", "HISS single point with a search for lower states in our DFT code, 2 runs (262 atoms): 77 to 81 s each on one H200.", "RPBE single point with a search for lower states in our DFT code, 4 runs (260 to 262 atoms): 100 to 121 s each on 32 vCPUs (AMD EPYC).", "r²SCAN+rVV10 single point with a search for lower states in our DFT code, 4 runs (260 to 262 atoms): 146 to 167 s each on 32 vCPUs (AMD EPYC).", "r²SCAN displacements of hydrogen in our DFT code, 3 runs (262 atoms): 604 to 651 s each on 16 vCPUs (AMD EPYC)."]}